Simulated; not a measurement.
{"formula": "K2MgH4", "space_group": "I4/mmm", "property": "point defect", "of": {"defect": "Sm on K's site"}, "method": {"name": "HSE06 supercell at one k-point, with the atoms held where r²SCAN left them after a search in PBEsol, and corrected for its size, with the 4f electrons of Sm held in the core, as many as Sm³⁺ has", "program": "VASP 6.6.1, with our DFT code for the band gap and the permittivities, and pydefect 0.10.1 for the correction", "known_error": "This sort of defect wasn't checked systematically, but donors' levels deeper than 0.1 eV were 0.3 eV from measured ones on average, and anion vacancies' 0.5 eV; any level at which the 4f shell of Sm gains or loses an electron is missing, and so is any charge that needs one."}, "notes": ["Charges from +2 to −2 were calculated, in a supercell of 63 atoms whose images lie 10.9 Å apart. There, at one mean-value k-point, away from Γ, VASP relaxed 20 defect structures with PBEsol, and then, with r²SCAN, the best at each charge that the defect held. A relaxation stops, often at its first step in the second functional, once it is predicted to gain under 4 meV more in the first or 8 meV in the second, and that gain is counted. One that runs out of steps may have up to 50 meV left. The size correction (after Kumagai and Oba) uses a static permittivity of 6.4 to 7.6 by axis.", "The 4f electrons of Sm are held in the core, so any band edge, level or trapping that they would bring is left out.", "Each charge's spin was chosen at a k-point that splits degenerate levels, and in PBEsol unless another came close there, so a higher one may be the true one. Only the nearest neighbours are listed, so longer bonds may be left out.", "The remaining notes are on the crystal's structure and ground state.", "The gap in r²SCAN is typically 20 to 30% too narrow, by our tests."], "caution": "Some of these results are doubtful; see the notes after them.", "structure": {"cell": {"a": 4.009, "c": 13.529}, "sites": [["K", "4e", 0, 0, 0.3558], ["Mg", "2a", 0, 0, 0], ["H", "4c", 0, 0.5, 0], ["H", "4e", 0, 0, 0.1479]], "relaxed_in": "r²SCAN", "starting_structure": "a measured one, of the deuterated compound, from the Crystallography Open Database"}, "values": {"host_band_gap_eV": 4.51, "stable_charges": [2, 1, 0], "transition_levels": [{"charges": "+2/+1", "above_valence_band_eV": 3.56, "below_conduction_band_eV": 0.95}, {"charges": "+1/0", "above_valence_band_eV": 3.96, "below_conduction_band_eV": 0.55}]}, "ground_state": {"method": "r²SCAN", "program": "our DFT code", "energy_above_hull_meV_per_atom": 0, "magnetic_order": "none"}, "notes_on_the_results": {"notes": ["VASP then ran HSE06 on four of the defect's structures and on the perfect cell, with the atoms held. Those are the states that were stable in r²SCAN or might become so, and the hybrid hasn't tested any other charge. The valence-band top is the perfect cell's highest level, moved by r²SCAN's step from its k-point to the true top, and the gap of 4.5 eV is HSE06's by our DFT code.", "As the Fermi level rises through the gap, the defect's charge goes from +2 to +1, then 0. (+2/+1) lies 3.56 eV above the valence-band top and 0.95 eV below the conduction-band bottom. (+1/0) lies 3.96 eV above the valence-band top and 0.55 eV below the conduction-band bottom. No negative state was found to be stable in the gap (though the crossing (0/−1) lies only 0.08 eV inside the conduction band).", "Counting from the valence-band top, the study from r²SCAN's energies, in the same gap, has (+2/+1) at 3.50 eV; (+1/0) at 3.90 eV.", "At a charge of +2, it has 9 H at 2.29 to 2.42 Å, where K had 9 H at 2.80 to 2.83 Å, and lies 0.4 Å off the site, and one H atom has moved 0.9 Å towards the defect's site. At a charge of +1, with one unpaired electron and 67% of the atoms' spin on one Sm, it has 8 H at 2.31 to 2.58 Å, where K had 9 H at 2.80 to 2.83 Å (of which 1 H is now 3.17 Å away), and lies 0.3 Å off the site. At a charge of 0, with two unpaired electrons and 61% of the atoms' spin on one Sm, it has 8 H at 2.29 to 2.97 Å, where K had 9 H at 2.80 to 2.83 Å (of which 1 H is now 3.22 Å away), and lies 0.4 Å off the site.", "HSE06 often makes so wide a gap too narrow, by a few tenths of an eV or, in the widest, by over 2 eV, so levels may lie further from one edge or both than is given, and one just inside the true gap may be missed."]}, "run_times": {"this_property": ["Our DFT code, r²SCAN single point (7 atoms, 100 k-points): 4 s on 4 vCPUs (AMD EPYC).", "Our DFT code, HSE06 single point with band energies (7 atoms, 75 k-points, bands at 5 k-points): 17 s on 16 vCPUs (AMD EPYC).", "Our DFT code, r²SCAN single point with band energies (7 atoms, 147 k-points, bands at 4 k-points): 4 s on 4 vCPUs (AMD EPYC).", "Our DFT code, r²SCAN DFPT Γ-point phonons, permittivity and Born charges with their ground state (7 atoms, 100 k-points, further k-points of its own for the field's response): 17 s on 4 vCPUs (AMD EPYC).", "pydefect, finite-size charge corrections, 21 runs: 2 to 3 s each on 4 vCPUs, summing to 56 s.", "Its runs, timed or not, include those on the perfect crystal, and the semilocal search for the defect's structures."]}}